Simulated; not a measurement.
{"formula": "Rb3Co(CN)6", "space_group": "P2_1/c", "property": "electronic permittivity and Born charges", "method": {"name": "HSE06 perturbation theory, with the ions held, on the structure from r²SCAN", "program": "dft", "known_error": "In our tests of HSE06 on 19 crystals without moments, the electronic permittivity was typically 2% from the measured one, and at worst 35% too low."}, "notes": ["The indices and the reflectance, at normal incidence, hold well below the gap and above the vibrations, and the polarisability is by Clausius and Mossotti's relation. A single permittivity is a mean over directions, and the single index and the reflectance follow from the mean electronic permittivity. The principal indices are listed lowest first, and the birefringence is their spread.", "Tensors have x along a and y in the plane of a and b, and a Born tensor is that of the atom at its site's listed position, with a row for each direction of the field. An element's sites are numbered in the structure's order.", "The structure's stability wasn't tested in HSE06.", "The remaining notes are on the crystal's structure and ground state.", "The gap in r²SCAN is typically 20 to 30% too narrow, by our tests.", "r²SCAN puts the magnetic metals Cr, Fe and Co too low in energy beside many of their compounds, so this crystal's energy above the hull may be too high."], "structure": {"cell": {"a": 7.242, "b": 10.615, "c": 8.688, "beta": 108.04}, "sites": [["Rb", "2a", 0, 0, 0], ["Rb", "4e", 0.4986, 0.2281, 0.1269], ["Co", "2c", 0, 0, 0.5], ["C", "4e", 0.1163, 0.6592, 0.0228], ["C", "4e", 0.1738, 0.0556, 0.3925], ["C", "4e", 0.181, 0.0463, 0.6983], ["N", "4e", 0.1952, 0.7439, 0.5406], ["N", "4e", 0.2811, 0.0895, 0.3254], ["N", "4e", 0.2936, 0.0731, 0.8219]], "relaxed_in": "r²SCAN", "starting_structure": "a calculated one from the Materials Cloud three-dimensional crystals database, as copied in the data set Massive Atomic Diversity"}, "values": {"electronic_permittivity": 2.32, "refractive_index": 1.52, "principal_refractive_indices": [1.518, 1.523, 1.533], "birefringence": 0.015, "reflectance_below_the_gap": 0.043, "electronic_polarisability_Å3_per_formula_unit": 23.2, "electronic_permittivity_tensor": [[2.32, 0, -0.01], [0, 2.3, 0], [-0.01, 0, 2.35]], "born_charges_e": [{"site": "Rb1", "mean": 1.21, "tensor": [[0.97, -0.06, -0.15], [-0.18, 1.29, -0.04], [-0.13, 0.01, 1.37]]}, {"site": "Rb2", "mean": 1.26, "tensor": [[1.35, -0.01, 0.02], [0.02, 1.16, -0.15], [0.02, -0.08, 1.28]]}, {"site": "Co", "mean": -0.57, "tensor": [[-0.51, 0.03, 0.03], [-0.01, -0.59, -0.02], [0.02, 0, -0.59]]}, {"site": "C1", "mean": 0.43, "tensor": [[0.34, 0.26, 0.03], [0.25, 0.71, 0.07], [0.03, 0.07, 0.23]]}, {"site": "C2", "mean": 0.34, "tensor": [[0.5, 0.09, -0.18], [0.11, 0.23, -0.09], [-0.23, -0.1, 0.29]]}, {"site": "C3", "mean": 0.34, "tensor": [[0.25, 0.02, 0.16], [0.04, 0.21, 0.11], [0.2, 0.11, 0.57]]}, {"site": "N1", "mean": -0.95, "tensor": [[-0.86, 0.29, -0.05], [0.29, -1.32, 0.07], [-0.05, 0.07, -0.66]]}, {"site": "N2", "mean": -0.86, "tensor": [[-1.08, -0.24, 0.29], [-0.25, -0.66, 0.09], [0.3, 0.13, -0.86]]}, {"site": "N3", "mean": -0.88, "tensor": [[-0.73, -0.08, -0.21], [-0.14, -0.67, -0.17], [-0.22, -0.19, -1.24]]}]}, "ground_state": {"method": "r²SCAN", "program": "dft", "energy_above_hull_meV_per_atom": 38, "magnetic_order": "none"}, "run_times": {"this_property": ["HSE06 single point (32 atoms, 4 k-points): 15 s on 16 vCPUs (Intel Xeon).", "HSE06 DFPT permittivity and Born charges with their ground state (32 atoms, 4 k-points, further k-points of its own for the field's response): 62 s on 16 vCPUs (Intel Xeon).", "Together these used 21 vCPU-minutes."]}}